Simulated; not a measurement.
{"reaction": "[Hf(OEt)4]2 → 2 Hf(OEt)4", "what": "Splitting the dimer of tetraethoxohafnium, in the gas", "ligands": {"OEt": "ethoxo"}, "about": "Each species is calculated as one uncharged molecule in vacuum, in its lowest form found, whatever its form in a real solid, liquid or vapour. Molecules are chosen to fill series, and some have never been made.", "series": ["Splitting the dimer of M(OEt)4, in the gas", "Splitting the dimer of HfZ4, in the gas"], "method": {"program": "The DFT code, in Gaussian basis sets, with all electrons and scalar relativity (X2C).", "structures": "Shapes, conformers and spins were searched with the learned potential OrbMol-v2. The lowest few of each spin were then relaxed in PBE0-D3(BJ), which also gave the harmonic vibrations. That used x2c-TZVPPall on C and H, and the energies' basis on other atoms.", "energies": "Single points on those structures, each with a search for lower electronic states, in x2c-TZVPPall (quadruple zeta from K on) with added diffuse functions, and with no counterpoise correction. Open shells are unrestricted, and so is a singlet where that lowers it. Each species has the spin that is lowest in ωB97M-V, which is the main method. ωB97M(2) is a double hybrid.", "thermal_terms": "An ideal gas at 1 bar, of rigid rotors with PBE0-D3(BJ)'s unscaled harmonic vibrations. The entropy of modes under about 100 cm⁻¹ is damped by Grimme's formula. Only one conformer counts, so entropies and free energies of floppy molecules are rough. All the methods share these terms, and the spin–orbit shift.", "charges_and_bond_orders": "Intrinsic charges and spin populations come from the DFT code's own form of intrinsic atomic orbitals, and bond orders are Wiberg–Mayer indices in similar orbitals.", "spin_orbit_coupling": "Its shift is that of self-consistent two-component PBE0, in a triple-zeta basis with spin–orbit core potentials on heavy atoms. A light degenerate radical has its first-order lowering instead, and a free F, Cl or Br atom has its hydride's shift plus that lowering (an atom's from the DFT code's built-in PBE atom)."}, "check_against_measurements": "This reaction counts as unchecked, as the check had too few cases like it. On 20 measured enthalpies of splitting dimers (halides of Li, Na, K, Al, Ga, In, Sn and Fe, and Al2Me6), ωB97M-V is off by a mean of 5 kJ/mol (3.1%), and passes the marks that were set beforehand.", "check_of_the_search": "Of 139 random reactions that were searched again, with 2.5 times the effort and other random starts, 0 of 263 species and 2 of 32 saddles came out over 4 kJ/mol lower. The largest fall in a barrier was 41 kJ/mol (13%). The reaction enthalpies moved by a mean of 0.1 kJ/mol (0.04%). That leaves out 1 whose repeat hadn't ended.", "products_less_reactants": {"enthalpy_at_298_K_kJ_per_mol": {"ωB97M-V": 170.9, "PBE0-D3(BJ)": 151.7, "r²SCAN-D4": 153.3, "ωB97M(2)": 172.4}, "agreement": "The 4 values agree on its sign. They span 21 kJ/mol, or 12% of ωB97M-V's.", "its_parts_kJ_per_mol": {"ωB97M-V electronic energy": 176.6, "spin–orbit shift": -0.2, "PBE0-D3(BJ) zero-point energy": -8.5, "heating to 298 K": 3.1}, "PBE0-D3(BJ)_entropy_at_298_K_J_per_mol_K": 293, "ωB97M-V_Gibbs_energy_at_1_bar_kJ_per_mol": {"298 K": 84, "500 K": 25, "700 K": -31}, "D3(BJ)_dispersion's_part_of_PBE0's_value_kJ_per_mol": 62.1}, "ceilings_on_the_rate": {"method": "A rough ceiling, as no path was searched: the equilibrium constant, times the rate at which the two products would rejoin if every collision of hard spheres 5 Å across did so, and at most kT/h. A barrier to rejoining, a change of spin or the need to line up makes the real rate lower, perhaps by powers of ten. It's the forward rate alone, in the high-pressure limit, so a small molecule at a reactor's pressure can be far slower, and a surface far faster. The rates aren't checked against measurements, and an error of 10 kJ/mol changes one 8-fold at 300 °C. The methods share their entropies, whose error can be tenfold too, and isn't in the spread.", "200 °C": {"log10_of_the_rate_per_s": {"ωB97M-V": 5.5, "PBE0-D3(BJ)": 7.6, "r²SCAN-D4": 7.5, "ωB97M(2)": 5.4}, "spread_across_methods_in_powers_of_ten": 2.3, "in_ωB97M-V": {"set_by": "the products' parting", "ΔH_kJ_per_mol": 169, "log10_of_the_prefactor_of_exp(−ΔH/RT)_per_s": 24.1}}, "300 °C": {"log10_of_the_rate_per_s": {"ωB97M-V": 8.7, "PBE0-D3(BJ)": 10.5, "r²SCAN-D4": 10.3, "ωB97M(2)": 8.6}, "spread_across_methods_in_powers_of_ten": 1.9, "in_ωB97M-V": {"set_by": "the products' parting", "ΔH_kJ_per_mol": 167, "log10_of_the_prefactor_of_exp(−ΔH/RT)_per_s": 23.9}}, "400 °C": {"log10_of_the_rate_per_s": {"ωB97M-V": 10.9, "PBE0-D3(BJ)": 12.4, "r²SCAN-D4": 12.3, "ωB97M(2)": 10.8}, "spread_across_methods_in_powers_of_ten": 1.6, "in_ωB97M-V": {"set_by": "the products' parting", "ΔH_kJ_per_mol": 165, "log10_of_the_prefactor_of_exp(−ΔH/RT)_per_s": 23.7}}}, "species": [{"species": "[Hf(OEt)4]2", "name": "tetraethoxohafnium dimer", "formula": "C16H40Hf2O8", "spin": "singlet", "starts_relaxed": {"by the learned potential": 136, "by DFT, until clearly higher": 4}, "in_PBE0-D3(BJ)": {"bonds_to_the_centre": [{"ligand": "OEt", "count": 6, "distances_Å": {"Hf–O": 1.927}, "bond_order": 0.95, "relaxed_force_constant_N_per_m": 335, "ligand's_intrinsic_charge_e": -0.39}, {"ligand": "OEt", "count": 2, "binds": "bridging", "distances_Å": {"Hf–O": [2.101, 2.194]}, "sum_of_those_bonds'_orders": 0.95, "ligand's_intrinsic_charge_e": -0.4}], "angles_degrees": {"O–Hf–O": [69, 89, 93, 101, 103, 112, 117, 126, 157]}, "distance_between_the_centres_Å": 3.544, "bond_order_between_the_centres": 0.0, "centre's_charge_e": {"intrinsic": 1.55, "Bader": 2.71}, "dipole_moment_D": 0.25, "highest_filled_level_eV": -7.21, "orbital_gap_eV": 6.96, "zero_point_energy_kJ_per_mol": 1475.6, "entropy_at_298_K_J_per_mol_K": 1013, "strongest_harmonic_infrared_bands_[cm⁻¹,km/mol]": [[1206, 882], [1211, 1480], [1244, 316], [2989, 374], [3121, 276]], "atoms_Å": "Hf 0.000 0.000 0.000; C 2.838 2.610 -0.585; C 2.719 1.715 0.631; O 1.668 0.819 0.512; H 3.011 2.013 -1.483; H 1.921 3.185 -0.730; H 3.669 3.310 -0.473; H 2.578 2.330 1.531; H 3.654 1.158 0.774; C -3.281 -1.337 1.903; C -1.859 -1.165 2.393; O -1.115 -0.379 1.520; H -3.293 -1.832 0.929; H -3.861 -1.942 2.603; H -3.771 -0.368 1.796; H -1.382 -2.147 2.506; H -1.861 -0.695 3.384; C -2.160 3.056 1.488; C -0.814 2.940 0.814; O -0.849 2.007 -0.253; H -2.908 3.428 0.785; H -2.106 3.750 2.330; H -2.478 2.082 1.862; H -0.058 2.610 1.534; H -0.493 3.911 0.426; C 2.568 -2.297 -1.813; C 1.320 -2.794 -1.112; O 0.614 -1.756 -0.526; H 3.218 -1.777 -1.108; H 2.308 -1.599 -2.613; H 3.125 -3.128 -2.253; H 0.676 -3.323 -1.828; H 1.596 -3.525 -0.341; Hf -1.783 2.206 -2.125; C 1.391 1.760 -4.341; C 0.012 2.108 -4.863; O -0.895 2.303 -3.833; H 1.774 2.565 -3.710; H 1.357 0.846 -3.745; H 2.091 1.607 -5.166; H -0.347 1.307 -5.523; H 0.066 3.018 -5.474; C -5.412 1.056 -0.809; C -4.966 1.582 -2.157; O -3.581 1.543 -2.282; H -4.996 1.665 -0.004; H -6.501 1.076 -0.728; H -5.074 0.028 -0.666; H -5.322 2.611 -2.293; H -5.414 0.981 -2.958; C -2.232 -1.789 -2.396; C -1.176 -0.807 -2.844; O -0.949 0.194 -1.865; H -1.908 -2.314 -1.495; H -2.418 -2.530 -3.176; H -3.165 -1.265 -2.186; H -1.485 -0.317 -3.772; H -0.233 -1.324 -3.046; C -0.499 5.882 -2.107; C -1.856 5.446 -1.594; O -2.053 4.085 -1.758; H -0.395 5.633 -3.164; H 0.300 5.376 -1.559; H -0.365 6.960 -1.988; H -1.955 5.709 -0.531; H -2.645 5.993 -2.126"}}, {"species": "Hf(OEt)4", "name": "tetraethoxohafnium", "formula": "C8H20HfO4", "spin": "singlet", "starts_relaxed": {"by the learned potential": 48, "by DFT, until clearly higher": 2}, "in_PBE0-D3(BJ)": {"bonds_to_the_centre": [{"ligand": "OEt", "count": 4, "distances_Å": {"Hf–O": 1.918}, "bond_order": 0.96, "relaxed_force_constant_N_per_m": 390, "ligand's_intrinsic_charge_e": -0.39}], "angles_degrees": {"O–Hf–O": [109, 110]}, "centre's_charge_e": {"intrinsic": 1.56, "Bader": 2.69}, "dipole_moment_D": 0.65, "highest_filled_level_eV": -7.37, "orbital_gap_eV": 7.11, "zero_point_energy_kJ_per_mol": 733.5, "entropy_at_298_K_J_per_mol_K": 653, "strongest_harmonic_infrared_bands_[cm⁻¹,km/mol]": [[521, 207], [1215, 2124], [3004, 382], [3033, 121], [3126, 269]], "atoms_Å": "Hf 0.000 0.000 0.000; C -1.592 0.809 -3.578; C -1.672 1.643 -2.317; O -0.998 1.045 -1.262; H -2.123 1.297 -4.398; H -0.552 0.665 -3.876; H -2.039 -0.174 -3.415; H -1.247 2.638 -2.501; H -2.722 1.793 -2.036; C 1.646 -3.478 -1.186; C 2.029 -2.066 -1.576; O 1.221 -1.126 -0.950; H 0.610 -3.685 -1.463; H 1.745 -3.617 -0.108; H 2.289 -4.204 -1.688; H 1.947 -1.945 -2.663; H 3.076 -1.877 -1.311; C 3.226 1.381 1.994; C 1.811 1.920 1.984; O 0.979 1.159 1.174; H 3.242 0.357 2.372; H 3.642 1.380 0.985; H 3.867 1.994 2.631; H 1.811 2.958 1.629; H 1.410 1.932 3.005; C -2.033 -3.347 0.915; C -2.047 -2.011 1.628; O -1.197 -1.097 1.020; H -2.358 -3.231 -0.121; H -1.026 -3.769 0.912; H -2.702 -4.054 1.409; H -3.066 -1.606 1.639; H -1.745 -2.145 2.674"}}], "notes_on_the_results": {"remarks": ["The dimer is bridged by 2 OEt."]}, "run_times": ["search over shapes, conformers and spins, with the learned potential OrbMol-v2, 2 runs (33 to 66 atoms): 342 to 5,560 s each on 4 vCPUs (AMD EPYC).", "PBE0-D3(BJ) relaxations and vibrations, in the DFT code (66 atoms): 316 s on one H200.", "single points in four functionals, with PBE0's charges and bond orders, in the DFT code (66 atoms): 55 s on one H200.", "PBE0-D3(BJ) relaxations and vibrations, in the DFT code (33 atoms): 409 s on 16 vCPUs (AMD EPYC).", "single points in four functionals, with PBE0's charges and bond orders, in the DFT code (33 atoms): 120 s on 16 vCPUs (AMD EPYC).", "PBE0 single points without and with spin–orbit coupling, in the DFT code (66 atoms): 42 s on 32 vCPUs (AMD EPYC).", "PBE0 single points without and with spin–orbit coupling, in the DFT code (33 atoms): 14 s on 16 vCPUs (AMD EPYC)."]}